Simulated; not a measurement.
{"formula": "La8GaBi5", "space_group": "I-4", "property": "magnetic ground state among collinear orders", "method": {"name": "r²SCAN+rVV10", "program": "dft", "known_error": "On metals with no moment on V to Ni or in an f shell in our tests, it told rightly whether a magnet has a net moment or is an antiferromagnet in 4 of 7, gave moments to 7 of 18 that have no magnetic order, and made weak magnets' moments several times too large. Its competing phases and elements may have used any of our builds. Put on one zero, their energies agreed within 0.13 meV per atom in nine of ten, but about one magnetic run in fifty ended in another state."}, "notes": ["The moments are spins alone, and a site's is that within a sphere whose radius is about 0.4 of its atom's shortest bond.", "A label such as La1 counts that element's sites, in the structure's order.", "The values with spin–orbit coupling rest on a further run, with no atom moved and the spins started along c. All the others leave it out.", "The polarisation is averaged over about 0.1 eV."], "caution": "Some of these results are doubtful; see the notes after them.", "values": {"magnetic_order": "ferromagnetic", "kind_of_order_is_decided_in_this_method": true, "net_moment_μB_per_formula_unit": 3.59, "magnetisation_T": 0.089, "site_moments_μB": {"La1": 0.21, "La2": 0.16, "Ga": -0.07}, "spin_polarisation_at_fermi_level_percent": 45, "with_spin_orbit": {"sizes_of_spin_moments_μB": {"La": 0.19}, "net_spin_moment_μB_per_formula_unit": 3.57}, "without_it_on_the_same_k_points": {"sizes_of_spin_moments_μB": {"La": 0.18}, "net_spin_moment_μB_per_formula_unit": 3.49}, "list_of_orders": [{"order": "parallel spins", "energy_meV_per_magnetic_atom": 0}, {"order": "no moments", "energy_meV_per_magnetic_atom": 9.0}]}, "structure": {"cell": {"a": 9.748, "c": 9.875}, "sites": [["La", "8g", 0.0699, 0.1773, 0.2974], ["La", "8g", 0.0708, 0.3052, 0.9483], ["Ga", "2a", 0, 0, 0], ["Bi", "2c", 0, 0.5, 0.25], ["Bi", "8g", 0.1193, 0.2518, 0.6221]], "relaxed_in": "r²SCAN+rVV10", "starting_structure": "a calculated one from the Alexandria database"}, "ground_state": {"method": "r²SCAN+rVV10", "program": "dft", "energy_above_hull_meV_per_atom": 19}, "notes_on_the_results": {"notes": ["By their coarse meshes of k-points, the list's energies can be several meV off.", "DFT often gives a metal weak moments that the real one lacks, so this one's may not be real.", "This is the lowest state found from ten collinear starts. The list's distances and energies, per La, are from rougher runs with fewer k-points, on the structure relaxed from parallel spins. With the two compared states relaxed and with the full k-points, the best other state lies 7.3 meV per La higher.", "It isn't a half-metal: the minority spin has a gap of 0.11 eV, but the Fermi level lies 0.25 eV above it."]}}